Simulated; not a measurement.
{"property": "formation energy and charge levels of a defect in a 2D semiconductor or insulator", "host": "monolayer InSe (GaSe type)", "formula": "InSe", "defect": "Re on a site of In", "symbol": "Re_In", "series": ["Atoms on a site of In, in monolayer InSe, with what is put in changing", "Monolayers with Re on the site of a cation, with the host changing"], "method": "Plane-wave PAW DFT in our DFT code, on a free-standing monolayer that repeats only in its plane, with no symmetry and no vibrations. r²SCAN+rVV10 made 98 rough relaxations in a cell of 36 sites at one k-point, from different sites, remade bonds, random moves and net spins, and from the lowest neutral shapes among 120 relaxations in the learned potential PET-MAD and in another. r²SCAN+rVV10 relaxed the lowest few at each charge in the main cell of 144 sites at Γ, and HSE06, which has no dispersion here, relaxed the lowest few of those, and each charge's shape at the next. r²SCAN+rVV10 also tried HSE06's lowest. rev-vdW-DF2 relaxed only r²SCAN+rVV10's lowest, or failing that HSE06's. Each of these three functionals has its own lattice, which is held. Forces were brought under 0.025 eV/Å. The charges from −2 to +2 were tried. The screened hybrid is a single point on HSE06's structure. It is r²SCAN with a share of exact exchange that follows the sheet's calculated screening, from 14% at short range to 100% at long range. Spin–orbit coupling is only in the values that name it, which are single points with any moment along the normal. Each listed charge's lowest state in the main cell was tested by our DFT code's search for lower electronic states. A charged cell is corrected to a lone defect by our own form of the dielectric-slab correction (after Komsa and others, Phys. Rev. X 4, 031044), with r²SCAN+rVV10's static polarisabilities and the far atoms' potentials.", "lab_check_and_known_error": "This kind missed its lab check for levels, sites and ionisation energies, and passed it for the type of doping. The levels were measured by tunnelling in Mo and W dichalcogenides on substrates, while these sheets are free, and are themselves uncertain by 0.1 to 0.35 eV. With spin–orbit shifts added, HSE06's one-electron levels missed 21 measured depths by 0.30 eV on average (14% of the gap, against a mark of 10%), mostly by being shallower, and ordered 87% of clearly different pairs rightly. Its charge transition levels missed 12 by 0.29 eV (15%), the screened hybrid's by 0.27 (14%), and both ordered only 55% rightly. HSE06 had the measured type of doping in 24 of 26 cases, and the site, shape or spin in 10 of 14, some of them measured on thicker crystals, and two hosts' ionisation energies missed by 3% on average. Before doubtful measurements were set aside those were 25 of 29, 10 of 15 and, for three hosts, 6%. No formation energy was checked against a measurement. In r²SCAN+rVV10, and mostly in Mo and W dichalcogenides, a cell about twice as large moved formation energies and levels by 0.02 eV on average (under 1% of the mean energy or gap), though a shallow carrier's can move by 0.2. In that functional VASP repeated 49 formation energies to 0.02 eV on average (0.7% of their mean size), and 99 levels to under 0.01 eV (0.3% of the gap). In 59 cases from across this kind, a search with three times the starts found an HSE06 state that was over 0.1 eV lower (4% of a typical gap) at 10 of 195 charges, by up to 0.85 eV, though at none in a Mo or W dichalcogenide.", "definitions": "A defect counts as named while its guests stay near their sites and no other atom leaves its own by most of a bond. Other defects of the same atoms, such as swaps, weren't searched in full. Charge transition levels are thermodynamic, between the lowest shapes and spins found at each charge, and include the weakly screened energy of charging a sheet in vacuum. Of the band gaps, only the screened hybrid's and G₀W₀'s have that energy too, so a level just beyond another method's edge (a negative depth) can be inside a free sheet's gap. The screened hybrid's depths can be a few tenths of an eV too large, as its gap is mostly wider than G₀W₀'s and lacks spin–orbit coupling. A substrate or a dielectric would narrow the gap, and make donors and acceptors shallower. A carrier spreads over the cell if its mean weight on the outer half of the atoms is over 60% of that on all. A charge that is only such a carrier isn't counted, and a method that doesn't hold a charge has no value for its levels. A defect that is positive at mid-gap acts as a donor, and one that is negative as an acceptor, while a neutral one may still be a deep trap. There two charges are given where a level lies within 0.1 eV, and a neutral defect's spread carrier counts as given up. The screening length is 2π times the in-plane polarisability. One-electron levels are Kohn–Sham eigenvalues above that method's valence band, aligned by the far atoms with no charge correction. They're among the ten bands on either side of the last filled one, less those that spread over the cell. Without spin or spin–orbit coupling each holds two electrons. HSE06's solid reservoirs have r²SCAN+rVV10's cells, which are scaled to its own minimum unless they hold layers, chains or molecules. In a limit that is rich in one of the host's elements, the monolayer sets the other's, and no further compound is considered. A method in which the monolayer is unstable against its elements has no such limits. Heights count from the bent sheet, and nearest atoms are in Å from the defect's middle, with z along the normal. Moments are Hirshfeld's. A small v is a vacancy.", "notes": ["HSE06 suits metals poorly, so its formation energies that rest on metallic Re are less sure, though the levels don't rest on that. In HSE06, r²SCAN+rVV10 and rev-vdW-DF2 that metal has a cohesion of about 6.8, 8.0 and 8.1 eV an atom.", "Re_In(+1) is counted, in r²SCAN+rVV10 and the runs that start from it, with a net spin of 1 μB.", "Re_In(0) is counted, in r²SCAN+rVV10 and the runs that start from it, with a net spin of 0 μB.", "At the charge -2, HSE06 didn't hold a further electron at the defect, though a run held it with the same atoms as another defect.", "In the screened hybrid the charge +2 isn't listed as stable, since it's the lowest only at Fermi levels where the perfect sheet itself traps carriers, or within 0.05 eV of those."], "host_values": {"lattice_constants_Å": {"HSE06": [4.039], "r²SCAN+rVV10": [4.007], "rev-vdW-DF2": [4.049]}, "bonds_in_HSE06_Å": {"In–Se": [2.65], "In–In": [2.8]}, "band_gap_eV": {"HSE06": 2.27, "screened hybrid": 3.18, "r²SCAN+rVV10": 2.07, "rev-vdW-DF2": 1.46, "r²SCAN+rVV10 with spin–orbit coupling": 2.05, "G₀W₀ from r²SCAN, on HSE06's structure": 3.02}, "valence_band_from_the_vacuum_eV": {"HSE06": -6.43, "screened hybrid": -6.95, "r²SCAN+rVV10": -6.27, "rev-vdW-DF2": -6.16, "r²SCAN+rVV10 with spin–orbit coupling": -6.24}, "static_screening_length_in_r²SCAN+rVV10_Å": 40.1, "carriers_trapped_by_the_perfect_sheet": {"about": "In the same cells and methods, the sheet with no defect was searched for a pair of holes or of electrons that traps itself, from joined atoms and broken bonds, and in HSE06 for a single carrier, from a few distortions. A positive depth means that they are lower trapped than in the band, and a negative one that the state is metastable. No barrier to trapping was calculated, and none of this was checked against a measurement.", "states": [{"carriers": "a hole", "structure_in_HSE06": "No bond is made or broken. The largest moment is 0.09 μB, on Se.", "transition": "(+1/0)", "above_the_valence_band_eV": {"HSE06": -0.24, "screened hybrid": 0.2}}, {"carriers": "two holes", "structure_in_HSE06": "One In lies 1.09 Å outwards from a site of In, with 3 Se at 2.52 Å. One In lies 1.09 Å outwards from a site of In, with 3 Se at 2.52 Å. Those two sites are 2.80 Å apart, one above the other.", "transition": "(+2/0)", "above_the_valence_band_eV": {"HSE06": -0.41, "screened hybrid": -0.05, "r²SCAN+rVV10": -0.74}}]}, "formation_energy_eV_per_formula_unit": {"HSE06": -1.29, "r²SCAN+rVV10": -1.2, "rev-vdW-DF2": -0.89}}, "formation_energy_when_neutral_eV": {"caution": "Some of these results are doubtful; see the notes after them.", "from hcp Re and solid In (I4/mmm)": {"HSE06": 3.92, "r²SCAN+rVV10": 4.21, "rev-vdW-DF2": 3.88}, "on the two limits": "They are lower bounds, since a guest's own compounds with the host's elements may form first, which can raise them by several eV.", "In-rich, with Re from hcp Re": {"HSE06": 3.92, "r²SCAN+rVV10": 4.21, "rev-vdW-DF2": 3.88}, "Se-rich, with Re from hcp Re": {"HSE06": 2.63, "r²SCAN+rVV10": 3.01, "rev-vdW-DF2": 2.99}, "notes_on_the_results": {"caution": ["At the charge 0, r²SCAN+rVV10 has another shape or spin than HSE06, and rev-vdW-DF2 starts from that."]}}, "charge_with_the_Fermi_level_at_mid_gap": {"HSE06": "0", "screened hybrid": "0", "r²SCAN+rVV10": "0", "rev-vdW-DF2": "0"}, "charges_stable_within_the_gap": {"HSE06": [1, 0, -1], "screened hybrid": [1, 0, -1]}, "charge_transition_levels": [{"transition": "(+2/+1)", "from_the_vacuum_eV": {"HSE06": -6.62, "screened hybrid": -6.72, "r²SCAN+rVV10": -6.53, "rev-vdW-DF2": -6.52, "r²SCAN+rVV10 with spin–orbit coupling": -6.56}, "above_the_valence_band_eV": {"HSE06": -0.19, "screened hybrid": 0.22, "r²SCAN+rVV10": -0.26, "rev-vdW-DF2": -0.37, "r²SCAN+rVV10 with spin–orbit coupling": -0.32}, "below_the_conduction_band_eV": {"HSE06": 2.46, "screened hybrid": 2.96, "r²SCAN+rVV10": 2.33, "rev-vdW-DF2": 1.83, "r²SCAN+rVV10 with spin–orbit coupling": 2.37}, "notes_on_the_results": {"caution": ["In HSE06 and the screened hybrid the perfect sheet's own level for trapped holes is deeper than this one or within 0.2 eV of it, so in this step the defect holds them little better, if at all. At the charge +1, r²SCAN+rVV10 has another shape or spin than HSE06, and rev-vdW-DF2 starts from that."]}}, {"transition": "(+1/0)", "from_the_vacuum_eV": {"HSE06": -5.65, "screened hybrid": -5.72, "r²SCAN+rVV10": -5.6, "rev-vdW-DF2": -5.66, "r²SCAN+rVV10 with spin–orbit coupling": -5.63}, "above_the_valence_band_eV": {"HSE06": 0.79, "screened hybrid": 1.22, "r²SCAN+rVV10": 0.67, "rev-vdW-DF2": 0.5, "r²SCAN+rVV10 with spin–orbit coupling": 0.61}, "below_the_conduction_band_eV": {"HSE06": 1.48, "screened hybrid": 1.96, "r²SCAN+rVV10": 1.4, "rev-vdW-DF2": 0.96, "r²SCAN+rVV10 with spin–orbit coupling": 1.44}, "notes_on_the_results": {"caution": ["At the charge +1, r²SCAN+rVV10 has another shape or spin than HSE06, and rev-vdW-DF2 starts from that. At the charge 0, r²SCAN+rVV10 has another shape or spin than HSE06, and rev-vdW-DF2 starts from that."]}}, {"transition": "(0/-1)", "caution": "Some of these results are doubtful; see the notes after them.", "from_the_vacuum_eV": {"HSE06": -4.42, "screened hybrid": -4.46, "r²SCAN+rVV10": -4.28, "r²SCAN+rVV10 with spin–orbit coupling": -4.19}, "above_the_valence_band_eV": {"HSE06": 2.01, "screened hybrid": 2.49, "r²SCAN+rVV10": 1.99, "r²SCAN+rVV10 with spin–orbit coupling": 2.05}, "below_the_conduction_band_eV": {"HSE06": 0.26, "screened hybrid": 0.69, "r²SCAN+rVV10": 0.08, "r²SCAN+rVV10 with spin–orbit coupling": 0.0}, "notes_on_the_results": {"caution": ["At the charge 0, r²SCAN+rVV10 has another shape or spin than HSE06, and rev-vdW-DF2 starts from that."]}}], "agreement_of_the_methods": "HSE06, r²SCAN+rVV10 and rev-vdW-DF2 agree on the sign of the formation energy from the elements, and span 0.33 eV, or 8% of the largest. HSE06, screened hybrid, r²SCAN+rVV10 and rev-vdW-DF2 agree on its charge at mid-gap. From the vacuum, the 4 functionals' (+2/+1) levels span 0.20 eV, or 9% of HSE06's gap. From the vacuum, the 4 functionals' (+1/0) levels span 0.12 eV, or 5% of HSE06's gap. From the vacuum, the 3 functionals' (0/-1) levels span 0.18 eV, or 8% of HSE06's gap.", "states": [{"charge": 2, "method": "HSE06", "net_spin_μB": 2, "structure": "One Re lies 0.35 Å outwards from a site of In, with 3 Se at 2.32 Å and 1 In at 2.77 Å.", "largest_moments_μB": ["Re 1.36", "Se 0.13", "Se 0.13", "Se 0.13"], "Bader_charges_e": ["Re +0.68"], "one_electron_levels_in_the_gap_eV": {"HSE06": ["1.27 (×2): up, empty, 43% on Se, 40% on Re, 17% on In", "1.91: up, empty, 44% on Se, 31% on In, 26% on Re", "1.26 (×2): down, empty, 48% on Re, 31% on Se, 21% on In", "1.66 (×2): down, empty, 41% on Re, 39% on Se, 20% on In", "2.11: down, empty, 50% on Se, 37% on In, 13% on Re"], "r²SCAN+rVV10 with spin–orbit coupling": ["0.69 (×2): empty", "0.92: empty", "1.00: empty", "1.22: empty", "1.27: empty", "1.60: empty", "1.75: empty"]}, "charge_correction_eV": 2.69, "nearest_atoms": ["Re 0.00 0.00 1.70", "Se 1.92 -1.11 2.37", "Se -1.92 -1.11 2.37", "Se 0.00 2.22 2.37", "In 0.00 0.00 -1.07"]}, {"charge": 1, "method": "HSE06", "net_spin_μB": 3, "structure": "One Re lies 0.36 Å outwards and 0.19 Å sideways from a site of In, with 3 Se at 2.39 Å and 1 In at 2.76 Å.", "largest_moments_μB": ["Re 2.18", "Se 0.14", "Se 0.14", "Se 0.13", "In 0.05", "In 0.05"], "Bader_charges_e": ["Re +0.64"], "one_electron_levels_in_the_gap_eV": {"HSE06": ["0.27: up, filled, 48% on Se, 36% on Re, 16% on In", "1.56: up, empty, 42% on Re, 41% on Se, 17% on In", "2.05: up, empty, 44% on Se, 31% on In, 25% on Re", "1.80 (×2): down, empty, 52% on Re, 26% on Se, 22% on In", "2.09: down, empty, 39% on Re, 35% on Se, 26% on In", "2.21: down, empty, 40% on Re, 37% on Se, 23% on In"], "r²SCAN+rVV10 with spin–orbit coupling": ["0.04: filled", "0.34: filled", "0.55: filled", "0.98: empty", "1.36: empty", "1.44: empty", "1.49: empty", "1.56: empty", "1.85: empty", "1.92: empty"]}, "charge_correction_eV": 0.68, "nearest_atoms": ["Re 0.00 0.00 1.76", "Se 0.25 2.29 2.35", "Se 2.13 -0.91 2.35", "Se -1.98 -1.11 2.51", "In 0.13 0.09 -1.00", "In -1.89 -3.56 1.30", "In -4.06 0.18 1.30", "In -1.97 3.60 1.35", "In 2.13 -3.48 1.34"], "next_states_found": [{"higher_by_eV": {"HSE06": 0.05}, "net_spin_μB": 1, "structure": "One Re lies 0.30 Å outwards from a site of In, with 3 Se at 2.33, 2.36 and 2.38 Å and 1 In at 2.74 Å."}]}, {"charge": 0, "method": "HSE06", "net_spin_μB": 4, "structure": "One Re lies 0.31 Å outwards from a site of In, with 3 Se at 2.47 Å and 1 In at 2.74 Å.", "largest_moments_μB": ["Re 3.05", "Se 0.15", "Se 0.15", "Se 0.15"], "Bader_charges_e": ["Re +0.55"], "one_electron_levels_in_the_gap_eV": {"HSE06": ["0.05 (×2): up, filled, 62% on Se, 32% on In, 6% on Re", "0.64 (×2): up, filled, 45% on Se, 42% on Re, 14% on In", "2.12: up, empty, 44% on Se, 30% on In, 26% on Re"], "r²SCAN+rVV10 with spin–orbit coupling": ["0.85 (×2): filled", "0.91 (×2): filled", "1.87 (×2): empty", "1.92 (×2): empty"]}, "nearest_atoms": ["Re 0.00 0.00 1.75", "In 0.00 0.00 -0.99", "Se 2.05 -1.17 2.50", "Se -2.05 -1.17 2.51", "Se 0.00 2.36 2.52", "In 2.09 3.53 1.40"], "next_states_found": [{"higher_by_eV": {"HSE06": 0.07}, "net_spin_μB": 0, "structure": "One Re lies 0.28 Å outwards from a site of In, with 3 Se at 2.39 Å and 1 In at 2.70 Å."}, {"higher_by_eV": {"HSE06": 0.21}, "net_spin_μB": 2, "structure": "One Re lies 0.34 Å outwards and 0.22 Å sideways from a site of In, with 3 Se at 2.41 (×2) and 2.44 Å and 1 In at 2.69 Å."}]}, {"charge": -1, "method": "HSE06", "net_spin_μB": 5, "structure": "One Re lies 0.13 Å outwards from a site of In, with 3 Se at 2.58 Å and 1 In at 2.76 Å.", "largest_moments_μB": ["Re 3.77", "Se 0.16", "Se 0.16", "Se 0.16", "In 0.14"], "Bader_charges_e": ["Re +0.47"], "one_electron_levels_in_the_gap_eV": {"HSE06": ["0.07 (×2): up, filled, 65% on Se, 34% on In", "0.80 (×2): up, filled, 43% on Re, 43% on Se, 14% on In", "1.19: up, filled, 46% on Se, 32% on Re, 22% on In", "0.00: down, filled, 66% on Se, 34% on In", "0.08 (×2): down, filled, 66% on Se, 34% on In"], "r²SCAN+rVV10 with spin–orbit coupling": ["0.00: filled", "0.06 (×4): filled", "0.11: filled", "0.15: filled", "1.02 (×2): filled", "1.25: filled"]}, "charge_correction_eV": 0.68, "nearest_atoms": ["Re 0.00 0.00 1.54", "Se 0.00 2.30 2.71", "Se -1.99 -1.16 2.71", "Se 2.00 -1.16 2.70", "In 0.01 0.00 -1.22", "In -3.96 -0.02 1.39", "In -1.96 3.44 1.39", "In 1.97 3.44 1.39", "In -1.99 -3.43 1.39", "In 3.97 -0.02 1.39", "In 2.00 -3.43 1.39"], "next_states_found": [{"higher_by_eV": {"HSE06": 0.32}, "net_spin_μB": 3, "structure": "One Re lies 0.31 Å outwards and 0.13 Å sideways from a site of In, with 3 Se at 2.47 (×2) and 2.51 Å and 1 In at 2.66 Å."}, {"higher_by_eV": {"HSE06": 0.33}, "net_spin_μB": 1, "structure": "One Re lies 0.33 Å outwards and 0.20 Å sideways from a site of In, with 3 Se at 2.42 Å and 1 In at 2.65 Å."}]}], "lowest_neutral_shapes_of_the_search": [{"method": "r²SCAN+rVV10, roughly, in the small cell", "above_the_lowest_eV": 0.0, "net_spin_μB": 4, "structure": "One Re lies 0.28 Å outwards and 0.06 Å sideways from a site of In, with 3 Se at 2.45 (×2) and 2.47 Å and 1 In at 2.72 Å."}, {"method": "r²SCAN+rVV10, roughly, in the small cell", "above_the_lowest_eV": 0.42, "net_spin_μB": 4, "structure": "One Se lies 1.40 Å inwards and 0.42 Å sideways from a site of Se, with 1 Re at 2.65 Å and 3 In at 2.70 (×2) and 2.77 Å. One Re lies 0.38 Å inwards and 0.47 Å sideways from a site of In, with 4 Se at 2.56, 2.58, 2.61 and 2.65 Å and 1 In at 2.71 Å. Around a taken site of In, Se–Se has closed from 4.01 to 3.49 Å. Those two sites are 4.67 Å apart."}, {"method": "r²SCAN+rVV10, roughly, in the small cell", "above_the_lowest_eV": 0.78, "net_spin_μB": 0, "structure": "One Se lies 1.58 Å inwards and 0.45 Å sideways from a site of Se, with 1 Re at 2.61 Å and 3 In at 2.74 (×2) and 2.76 Å. One Re lies 0.18 Å inwards and 0.54 Å sideways from a site of In, with 4 Se at 2.43 (×2), 2.45 and 2.61 Å and 1 In at 2.69 Å. Around a taken site of In, Se–Se has closed from 4.01 to 3.45 Å. Those two sites are 4.67 Å apart. The sheet bends by 0.1 Å across the cell."}], "run_times": ["r²SCAN+rVV10 single point in our DFT code (36 atoms): 12 s on 4 vCPUs (AMD EPYC).", "r²SCAN+rVV10 rough relaxations of the search, up to eight in turn, in our DFT code, 22 runs (36 atoms): 63 to 1,028 s each on 4 vCPUs (AMD EPYC 9755).", "relaxations with a learned potential, and not DFT (36 atoms): 10 s on one shared H100.", "relaxations with the learned potential PET-MAD, and not DFT (36 atoms): 88 s on 16 vCPUs (AMD EPYC).", "r²SCAN+rVV10 single point in our DFT code, 6 runs (144 atoms): 79 to 467 s each on 16 vCPUs (AMD EPYC, AMD EPYC 9755, Intel Xeon 6975P-C).", "r²SCAN+rVV10 relaxation in our DFT code, 14 runs (144 atoms): 209 to 1,088 s each on 16 vCPUs (AMD EPYC 9755, Intel Xeon 6975P-C).", "HSE06 single point in our DFT code (144 atoms): 15 s on one H200.", "HSE06 relaxation in our DFT code, 18 runs (144 atoms): 17 to 65 s each on one H100.", "HSE06 search for a lower electronic state in our DFT code, 5 runs (144 atoms): 53 to 151 s each on one H100.", "r²SCAN+rVV10 search for a lower electronic state in our DFT code, 4 runs (144 atoms): 750 to 2,934 s each on 16 vCPUs (AMD EPYC 9755, Intel Xeon 6975P-C, Intel Xeon Platinum 8259CL).", "screened hybrid single point in our DFT code (144 atoms): 53 s on one H200.", "screened hybrid single point with a search for a lower electronic state in our DFT code, 4 runs (144 atoms): 188 to 210 s each on one H100.", "rev-vdW-DF2 single point in our DFT code (144 atoms): 48 s on 16 vCPUs (AMD EPYC).", "rev-vdW-DF2 relaxation with a search for a lower electronic state in our DFT code, 4 runs (144 atoms): 235 to 1,040 s each on 16 vCPUs (AMD EPYC 9755, Intel Xeon 6975P-C).", "r²SCAN+rVV10 spin–orbit single point in our DFT code (144 atoms): 18 s on one H200.", "r²SCAN+rVV10 spin–orbit single point with a search for a lower electronic state in our DFT code, 4 runs (144 atoms): 30 to 117 s each on one H100.", "r²SCAN+rVV10 search for a lower electronic state in our DFT code, in which at least one calculation stopped for want of memory (144 atoms): 589 s on 16 vCPUs (Intel Xeon Platinum 8488C).", "r²SCAN+rVV10 search for a lower electronic state in our DFT code (144 atoms): 44 s on one H100."]}